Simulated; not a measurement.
{"formula": "B2S2O9", "space_group": "C2", "property": "pair of antisites", "of": {"defect": "O and S on each other's sites", "ends_as": "another defect, in which an exchanged atom lies far from the site that it was given", "charge": 0}, "method": {"name": "r²SCAN+rVV10 supercell, relaxed in a fixed cell", "program": "dft", "known_error": "It wasn't checked against measurement; in our tests larger cells changed it by up to 0.52 eV, and may change it by more where the two atoms aren't neighbours or leave their sites."}, "notes": ["Two nearby atoms of unlike elements, from among O and S, were exchanged in a supercell of 104 atoms that repeats every 11.0 Å, and all atoms were relaxed in the fixed cell.", "Only the neutral defect was calculated, though in a crystal with a gap a charged one may cost less.", "An element's sites are numbered in the order in which the structure lists them.", "The remaining notes are on the crystal's structure and ground state.", "The gap in r²SCAN+rVV10 is typically 20 to 30% too narrow, by our tests."], "caution": "Some of these results are doubtful; see the notes after them.", "structure": {"cell": {"a": 7.769, "b": 4.151, "c": 8.459, "beta": 95.16}, "sites": [["B", "4c", 0.0019, 0, 0.8536], ["S", "4c", 0.1679, 0.4986, 0.7291], ["O", "2a", 0, 0.8552, 0], ["O", "4c", 0.0361, 0.7659, 0.7253], ["O", "4c", 0.1321, 0.2671, 0.8615], ["O", "4c", 0.166, 0.1614, 0.208], ["O", "4c", 0.1685, 0.3501, 0.5798]], "relaxed_in": "r²SCAN+rVV10", "starting_structure": "a calculated one from the Materials Project"}, "values": {"energy_to_exchange_two_nearby_atoms_eV": 11.23}, "ground_state": {"method": "r²SCAN+rVV10", "program": "dft", "energy_above_hull_meV_per_atom": 0, "magnetic_order": "none"}, "notes_on_the_results": {"notes": ["The cheapest pair that stays exchanged is O5–S (3.75 Å), whose exchange takes 11.23 eV.", "The exchanged S ends 1.1 Å and the exchanged O ends 1.4 Å from the site that it was given, so the energy is that of what the swap turns into, and not of a plain pair of antisites. The distances that shorten by 0.4 Å or more, to under 3.6 Å, are 1 O–S from 2.95 to 1.61 Å, 1 B–S from 3.11 to 2.59 Å, 1 O–S from 3.21 to 2.70 Å, 1 O–S from 3.55 to 2.84 Å, 1 O–S from 4.15 to 2.89 Å, 1 O–O from 3.21 to 2.45 Å and 7 more, which may include new bonds. In all, 1 O and 1 S move by 1.1 to 1.4 Å.", "The exchanged atoms' moments: O +0.3 μB, against +0.0 on its own site. Each is counted in a sphere whose size follows the atom's shortest bond, so part of a change can come from that. The crystal's gap in r²SCAN+rVV10 is 7.70 eV, and the swap leaves 6.0 electrons in it, about 0.8 eV above the valence band (from 0.5 to 1.3 eV in this cell), and 3.0 electrons in it, about 1.8 eV above the valence band, and 1.0 empty states in it, about 3.4 eV above the valence band, and 1.0 empty states in it, about 4.1 eV above the valence band, and 2.0 empty states in it, about 4.6 eV above the valence band, and 2.0 empty states in it, about 5.3 eV above the valence band, and 2.0 empty states in it, about 5.7 eV above the valence band, and 2.0 empty states in it, about 7.3 eV above the valence band. Further filled levels lie up to about 0.2 eV above the valence band.", "A learned potential (PET-OMat) gave DFT its first guesses, and found no other low minimum by pushing the atoms around this pair, leaving aside any in which it goes back. Also relaxed: O2–S (1.51 Å), 0.41 eV higher; O3–S (3.84 Å), 0.64 eV higher; O3–S (3.83 Å), 0.80 eV higher; O1–S (3.11 Å), 1.10 eV higher; O4–S (3.04 Å), 1.22 eV higher; O1–S (3.35 Å), 1.83 eV higher. O3–S (1.52 Å), O5–S (1.41 Å) and O4–S (1.51 Å) don't count, since on relaxing one of the two atoms goes back to its own site. But the exchange of O3–S (1.52 Å) then leaves another defect, with an atom of O 1.0 Å from the nearest O site. That takes only about 6.1 eV, on the relaxation's k-points and with no further check, so the crystal may disorder more easily than its swap suggests. Further pairs were relaxed only with that potential, which puts O3–S (3.40 Å), O5–S (3.34 Å) and O5–S (3.58 Å) higher, though it can misrank them. The relaxation kept any symmetry that the pair has, which may be all that stops its atoms from going back."]}, "run_times": {"this_property": ["The learned potential PET-OMat, relaxations of a supercell with an antisite pair, 2 runs (104 atoms): 3.1 min (7 defect positions) and 3.4 min (6 defect positions) on 16 vCPUs.", "r²SCAN+rVV10 relaxation in a fixed cell, 22 runs (104 atoms, 8 k-points): from 36 s (9 steps) to 6.5 min (spin-polarised, 41 steps) on 16 vCPUs (AMD EPYC), summing to 42 min.", "r²SCAN+rVV10 single point, 22 runs (104 atoms, spin-polarised): from 45 s (8 k-points) to 93 s (16 k-points) on 16 vCPUs (AMD EPYC), summing to 21 min.", "r²SCAN+rVV10 single point, 2 runs (13 atoms): 7 s (64 k-points) and 9 s (128 k-points) on 4 vCPUs (AMD EPYC).", "Together these used 19 vCPU-hours.", "Its runs, timed or not, include those on the perfect crystal."]}}